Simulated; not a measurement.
{"material": "Fm-3m HfN(100) on C2/m Pt₃Si(10-1)", "family": "joints between two conductors", "design": {"substrate": "Pt3Si", "film": "HfN", "fit": 1}, "method": "One abrupt interface between two stoichiometric slabs in vacuum, at 0 K, with the film strained to the substrate. Indices are on the axes of each space group's standard setting. Each crystal was relaxed beforehand in r²SCAN+rVV10 in VASP. The learned potential PET-MAD ranked its faces and endings, and with D3 chose the arrangement, and but for magnetic metals and some other magnets set the film's thinning and inner displacements and each slab's far face, which DFT holds as they are. r²SCAN+rVV10 in our DFT code (PAW, 480 eV, dipole correction) relaxed up to 6 Å on each side of the interface, and the same atoms of each slab alone, for up to three pairs of endings. The values are those of the pair with the highest work of separation less the cost of its two cuts, which is the potential's less what the bare slabs gain in DFT.", "check_against_measurements": {"summary": "The works were compared with published values for 30 pairs. The 6 pairs of solid elements, whose values rest on estimated surface energies, were 0.27 J/m² off (root mean square), but the 24 of a metal on a carbide, nitride or boride, mostly measured as liquid drops and then raised by 28% (the median by which the solid metals' calculated surface energies exceed their liquids' measured surface tensions), were 1.3 J/m² too high on average, and their differences hardly beat predicting none (1.15 against 1.26 J/m²). The work functions of 41 faces, nearly all of elements, were 0.31 eV off, and 0.11 eV too low on average. Works between other compounds, and the distance, are unchecked. About a fifth of the library was added after this comparison: most of its magnets, ordered alloys and semimetals, every crystal of over 24 atoms, and those with Pr, Nd or a noble gas.", "properties": {"work of separation": {"bar": "missed, with an error in a change of 1.18 J/m², against a bar of 0.45 and 1.44 for predicting no change", "least_change_taken_as_resolved": "1.45 J/m²"}, "contact potential": {"bar": "missed, with an error in a change of 0.41 eV, against a bar of 0.30 and 0.82 for predicting no change", "least_change_taken_as_resolved": "0.45 eV"}}}, "warnings": ["Nothing tests how far the two crystals would react in time, or whether this interface could be grown. Other faces, endings or oxygen contents can give very different values."], "caution": "Some of these results are doubtful; see the notes after them.", "substrate": {"formula": "Pt3Si", "space_group": "C2/m", "lattice_lengths_A": [7.682, 7.844, 5.382], "face": "(10-1)", "cells_in_the_ending": 1, "outer_planes_before_relaxing": "Si, Pt at 0.3 Å, Pt₄ at 1.1 Å, Pt at 1.9 Å", "on_the_relaxed_bare_face": "each element's outermost atom lies at a depth of 0.0 Å for Si and 0.4 Å for Pt", "bare_work_function_eV": 5.24}, "film": {"formula": "HfN", "space_group": "Fm-3m", "lattice_lengths_A": [4.514, 4.514, 4.514], "face": "(100)", "cells_in_the_ending": 1, "outer_planes_before_relaxing": "HfN, HfN at 2.3 Å", "on_the_relaxed_bare_face": "each element's outermost atom lies at a depth of 0.0 Å for N and 0.2 Å for Hf", "note": "The lattice lengths are the unstrained crystal's, and the bare levels the strained film's.", "bare_work_function_eV": 2.21}, "fit": "9 cells of HfN(100) on 2 of Pt₃Si(10-1), with [02-1] along [1-11], in 88.1 Å² and 188 atoms; the film is strained by +0.8% and −4.7% in the plane and +0.7% along its normal", "values": {"work_of_separation_J_per_m2": 3.19, "shortest_distance_across_A": 2.29, "contact_potential_eV": -3.03}, "standard_errors": {}, "definitions": {"work_of_separation_J_per_m2": "The energy to part the interface into two relaxed slabs, with the film still strained.", "shortest_distance_across_A": "The shortest distance between an atom of the substrate and one of the film.", "contact_potential_eV": "The film's work function less the substrate's, on the bare faces that join."}, "search": ["the learned potential PET-MAD, with D3's dispersion, relaxed 32 placings, and has a work of separation of 3.11 J/m² for this one", "Pt₃Si ends, before relaxing and in one cell of its face, in Si, Pt at 0.3 Å, Pt₄ at 1.1 Å, Pt at 1.9 Å", "HfN ends, before relaxing and in one cell of its face, in HfN, HfN at 2.3 Å"], "other_endings": [], "bonding": "shortest distance across 2.29 Å (N–Pt, the film's atom first); contacts within 1.17 times their covalent radii and 0.7 Å of both atoms' shortest: N–Pt 1.1 per nm² at 2.29 Å, Hf–Pt 25.0 per nm² at 2.60–3.37 Å, Hf–Si 4.5 per nm² at 2.73–3.32 Å", "structure": {"cell_A": [[5.617, 7.844, 0.0], [-5.617, 7.844, 0.0], [0.0, 0.0, 40.32]], "symbols": "Si Pt Pt Pt Pt Pt Pt Si Si Pt Pt Pt Pt Pt Pt Si Si Pt Pt Pt Pt Pt Pt Si Si Pt Pt Pt Pt Pt Pt Si Si Pt Pt Pt Pt Pt Pt Si Si Pt Pt Pt Pt Pt Pt Si Si Pt Pt Pt Pt Pt Pt Si Si Pt Pt Pt Pt Pt Pt Si Si Pt Pt Pt Pt Pt Pt Si Si Pt Pt Pt Pt Pt Pt Si Hf N Hf N Hf N Hf N Hf N Hf N Hf N Hf N Hf N Hf N Hf N Hf N Hf N Hf N Hf N Hf N Hf N Hf N Hf N Hf N Hf N Hf N Hf N Hf N Hf N Hf N Hf N Hf N Hf N Hf N Hf N Hf N Hf N Hf N Hf N Hf N Hf N Hf N Hf N Hf N Hf N Hf N Hf N Hf N Hf N Hf N Hf N Hf N Hf N Hf N Hf N Hf N Hf N Hf N", "substrate_atoms": 80, "positions_from_the_learned_potential_A": [[-4.26, 7.85, 7.07], [-1.51, 11.77, 7.43], [-0.25, 9.32, 7.99], [-0.25, 14.21, 7.99], [2.57, 6.06, 7.94], [-3.05, 9.63, 7.95], [0.97, 3.92, 8.8], [-1.84, 7.84, 9.01], [-1.33, 11.77, 9.63], [-4.21, 7.85, 9.9], [2.63, 5.35, 10.66], [-2.99, 10.34, 10.67], [-0.16, 9.97, 10.71], [-0.16, 13.56, 10.71], [-1.78, 7.85, 11.39], [1.05, 3.93, 11.8], [-4.17, 7.84, 12.23], [-1.36, 11.77, 12.58], [-0.13, 9.28, 13.36], [-0.13, 14.25, 13.36], [2.67, 6.07, 13.36], [-2.94, 9.62, 13.36], [1.1, 3.92, 14.14], [-1.71, 7.86, 14.42], [-1.23, 11.99, 14.95], [-4.05, 7.81, 15.2], [2.76, 5.44, 16.19], [-2.84, 10.5, 15.95], [-0.12, 9.96, 16.05], [-0.06, 13.71, 16.23], [3.8, 7.98, 16.74], [1.18, 4.0, 17.29], [-3.84, 8.79, 17.36], [-0.91, 12.48, 18.95], [-0.01, 1.43, 18.93], [0.39, 7.25, 18.91], [2.87, 6.59, 19.11], [-2.83, 10.53, 18.82], [0.92, 4.54, 19.58], [-1.78, 8.35, 19.17], [1.35, 7.85, 7.07], [-1.51, 3.92, 7.43], [-0.25, 1.48, 7.99], [-0.25, 6.37, 7.99], [-3.05, 6.06, 7.94], [2.57, 9.63, 7.95], [0.97, 11.77, 8.8], [3.78, 7.84, 9.01], [-1.33, 3.92, 9.63], [1.41, 7.85, 9.9], [-2.99, 5.35, 10.66], [2.63, 10.34, 10.67], [-0.16, 2.13, 10.71], [-0.16, 5.72, 10.71], [3.83, 7.85, 11.39], [1.05, 11.77, 11.8], [1.45, 7.84, 12.23], [-1.36, 3.92, 12.58], [-0.13, 1.44, 13.36], [-0.13, 6.4, 13.36], [-2.94, 6.07, 13.36], [2.67, 9.62, 13.36], [1.1, 11.77, 14.14], [3.89, 7.85, 14.41], [-1.27, 4.01, 14.96], [1.47, 7.79, 15.18], [-2.9, 5.35, 16.17], [2.7, 10.42, 16.02], [-0.0, 2.07, 16.03], [-0.06, 5.69, 16.13], [-1.69, 7.79, 16.79], [0.91, 11.76, 17.13], [1.48, 8.59, 17.38], [-1.16, 3.67, 17.85], [0.05, 9.96, 18.97], [-3.93, 7.01, 18.99], [-1.65, 5.8, 19.24], [2.9, 9.57, 19.01], [1.89, 12.12, 19.2], [-0.56, 14.79, 18.45], [1.78, 8.55, 33.03], [-0.4, 8.99, 33.25], [-0.41, 8.99, 30.86], [1.78, 8.55, 30.87], [1.78, 8.55, 28.59], [-0.41, 8.99, 28.59], [-0.41, 8.99, 26.33], [1.78, 8.55, 26.34], [1.79, 8.55, 24.05], [-0.41, 8.99, 23.97], [-0.43, 8.96, 21.57], [1.79, 8.54, 21.89], [-1.34, 2.45, 33.03], [2.09, 10.73, 33.25], [2.09, 10.73, 30.86], [-1.34, 2.45, 30.87], [-1.34, 2.45, 28.59], [2.09, 10.73, 28.59], [2.09, 10.73, 26.33], [-1.34, 2.45, 26.32], [-1.35, 2.43, 24.01], [2.08, 10.72, 23.97], [2.03, 10.67, 21.5], [-1.35, 2.45, 21.85], [1.16, 4.19, 33.03], [-1.03, 4.63, 33.25], [-1.03, 4.63, 30.86], [1.15, 4.19, 30.87], [1.15, 4.19, 28.59], [-1.03, 4.63, 28.59], [-1.03, 4.62, 26.33], [1.16, 4.19, 26.32], [1.16, 4.19, 24.04], [-1.03, 4.62, 23.97], [-1.08, 4.64, 21.56], [1.18, 4.17, 21.86], [3.65, 5.94, 33.03], [1.47, 6.37, 33.25], [1.47, 6.37, 30.86], [3.65, 5.94, 30.87], [3.65, 5.94, 28.59], [1.46, 6.37, 28.59], [1.47, 6.37, 26.33], [3.65, 5.94, 26.33], [3.66, 5.94, 24.01], [1.48, 6.36, 23.97], [1.48, 6.41, 21.57], [3.7, 5.94, 21.89], [-5.08, 7.68, 33.03], [3.97, 8.11, 33.25], [3.96, 8.11, 30.86], [-5.09, 7.68, 30.87], [-5.09, 7.68, 28.59], [3.96, 8.12, 28.59], [3.96, 8.12, 26.34], [-5.09, 7.68, 26.32], [-5.1, 7.68, 24.01], [3.96, 8.11, 24.02], [3.96, 8.14, 21.24], [-5.11, 7.67, 21.87], [-2.59, 9.42, 33.03], [0.84, 2.01, 33.25], [0.84, 2.01, 30.86], [-2.59, 9.42, 30.87], [-2.59, 9.42, 28.59], [0.84, 2.01, 28.59], [0.84, 2.01, 26.33], [-2.59, 9.42, 26.34], [-2.6, 9.43, 24.04], [0.83, 2.01, 23.96], [0.87, 2.0, 21.43], [-2.62, 9.46, 21.91], [-0.09, 11.17, 33.03], [-2.28, 11.6, 33.25], [-2.28, 11.6, 30.86], [-0.09, 11.16, 30.87], [-0.1, 11.17, 28.59], [-2.28, 11.6, 28.59], [-2.28, 11.6, 26.34], [-0.1, 11.17, 26.34], [-0.11, 11.18, 24.04], [-2.28, 11.61, 24.01], [-2.24, 11.63, 21.34], [-0.12, 11.18, 21.91], [-3.21, 5.07, 33.03], [0.22, 13.34, 33.25], [0.22, 13.34, 30.86], [-3.21, 5.06, 30.87], [-3.22, 5.07, 28.59], [0.22, 13.34, 28.59], [0.22, 13.35, 26.34], [-3.22, 5.06, 26.35], [-3.23, 5.06, 24.07], [0.22, 13.35, 24.01], [0.25, 13.35, 21.34], [-3.24, 5.05, 21.93], [-0.72, 6.81, 33.03], [-2.9, 7.24, 33.25], [-2.9, 7.24, 30.86], [-0.72, 6.81, 30.87], [-0.72, 6.81, 28.59], [-2.9, 7.24, 28.59], [-2.9, 7.25, 26.33], [-0.72, 6.81, 26.37], [-0.72, 6.81, 24.1], [-2.91, 7.25, 23.97], [-2.86, 7.22, 21.58], [-0.69, 6.8, 21.98]], "relaxed_positions_A": [[-4.26, 7.85, 7.07], [-1.51, 11.77, 7.43], [-0.25, 9.32, 7.99], [-0.25, 14.21, 7.99], [2.57, 6.06, 7.94], [-3.05, 9.63, 7.95], [0.97, 3.92, 8.8], [-1.84, 7.84, 9.01], [-1.33, 11.77, 9.63], [-4.21, 7.85, 9.9], [2.63, 5.35, 10.66], [-2.99, 10.34, 10.67], [-0.16, 9.97, 10.71], [-0.16, 13.56, 10.71], [-1.78, 7.85, 11.39], [1.05, 3.93, 11.8], [-4.17, 7.84, 12.23], [-1.36, 11.77, 12.58], [-0.13, 9.28, 13.36], [-0.13, 14.25, 13.36], [2.67, 6.07, 13.36], [-2.94, 9.62, 13.36], [1.1, 3.92, 14.14], [-1.71, 7.85, 14.41], [-1.21, 11.96, 14.95], [-4.02, 7.8, 15.2], [2.79, 5.48, 16.12], [-2.85, 10.52, 15.96], [-0.1, 9.96, 16.04], [-0.03, 13.69, 16.2], [3.83, 7.99, 16.75], [1.28, 4.09, 17.31], [-3.8, 8.8, 17.38], [-0.9, 12.48, 19.01], [-0.03, 1.39, 18.9], [0.4, 7.2, 18.83], [2.88, 6.58, 19.1], [-2.75, 10.51, 18.83], [0.96, 4.46, 19.61], [-1.74, 8.3, 19.25], [1.35, 7.85, 7.07], [-1.51, 3.92, 7.43], [-0.25, 1.48, 7.99], [-0.25, 6.37, 7.99], [-3.05, 6.06, 7.94], [2.57, 9.63, 7.95], [0.97, 11.77, 8.8], [3.78, 7.84, 9.01], [-1.33, 3.92, 9.63], [1.41, 7.85, 9.9], [-2.99, 5.35, 10.66], [2.63, 10.34, 10.67], [-0.16, 2.13, 10.71], [-0.16, 5.72, 10.71], [3.83, 7.85, 11.39], [1.05, 11.77, 11.8], [1.45, 7.84, 12.23], [-1.36, 3.92, 12.58], [-0.13, 1.44, 13.36], [-0.13, 6.4, 13.36], [-2.94, 6.07, 13.36], [2.67, 9.62, 13.36], [1.1, 11.77, 14.14], [3.89, 7.85, 14.41], [-1.24, 4.01, 14.98], [1.49, 7.82, 15.18], [-2.88, 5.34, 16.19], [2.7, 10.42, 16.05], [0.03, 2.04, 16.0], [-0.01, 5.73, 16.12], [-1.67, 7.81, 16.8], [0.91, 11.76, 17.14], [1.54, 8.59, 17.41], [-1.03, 3.68, 17.8], [0.07, 9.92, 19.02], [-3.86, 7.01, 18.99], [-1.61, 5.7, 19.27], [2.92, 9.67, 18.99], [1.84, 12.18, 19.22], [-0.51, 14.73, 18.43], [1.75, 8.55, 33.09], [-0.43, 8.99, 33.31], [-0.43, 8.99, 30.92], [1.75, 8.55, 30.93], [1.75, 8.55, 28.66], [-0.44, 8.99, 28.66], [-0.44, 8.99, 26.37], [1.75, 8.55, 26.39], [1.76, 8.55, 24.08], [-0.44, 9.0, 24.01], [-0.47, 8.96, 21.58], [1.78, 8.54, 21.92], [-1.37, 2.45, 33.09], [2.06, 10.73, 33.31], [2.06, 10.73, 30.92], [-1.37, 2.45, 30.93], [-1.37, 2.45, 28.66], [2.06, 10.73, 28.66], [2.06, 10.73, 26.38], [-1.37, 2.45, 26.38], [-1.37, 2.43, 24.04], [2.06, 10.73, 24.04], [2.0, 10.67, 21.44], [-1.37, 2.45, 21.89], [1.13, 4.2, 33.09], [-1.06, 4.63, 33.31], [-1.06, 4.63, 30.92], [1.13, 4.2, 30.93], [1.12, 4.2, 28.66], [-1.06, 4.63, 28.66], [-1.06, 4.63, 26.36], [1.13, 4.19, 26.37], [1.13, 4.19, 24.07], [-1.06, 4.62, 24.02], [-1.11, 4.65, 21.59], [1.14, 4.18, 21.87], [3.62, 5.94, 33.09], [1.44, 6.37, 33.31], [1.44, 6.37, 30.92], [3.62, 5.94, 30.93], [3.62, 5.94, 28.66], [1.44, 6.37, 28.66], [1.44, 6.37, 26.37], [3.62, 5.94, 26.38], [3.63, 5.94, 24.04], [1.45, 6.37, 24.02], [1.44, 6.42, 21.54], [3.66, 5.95, 21.94], [-5.11, 7.68, 33.09], [3.94, 8.12, 33.31], [3.93, 8.12, 30.92], [-5.11, 7.68, 30.93], [-5.12, 7.68, 28.66], [3.93, 8.12, 28.66], [3.94, 8.12, 26.39], [-5.12, 7.68, 26.37], [-5.13, 7.68, 24.03], [3.93, 8.12, 24.09], [3.91, 8.14, 21.21], [-5.17, 7.68, 21.88], [-2.62, 9.43, 33.09], [0.82, 2.02, 33.31], [0.81, 2.02, 30.92], [-2.62, 9.42, 30.93], [-2.62, 9.43, 28.66], [0.81, 2.02, 28.66], [0.81, 2.02, 26.37], [-2.62, 9.43, 26.39], [-2.64, 9.44, 24.07], [0.8, 2.02, 24.03], [0.81, 1.99, 21.4], [-2.67, 9.48, 21.93], [-0.12, 11.17, 33.09], [-2.3, 11.6, 33.31], [-2.31, 11.6, 30.92], [-0.12, 11.17, 30.93], [-0.12, 11.17, 28.66], [-2.31, 11.6, 28.66], [-2.31, 11.6, 26.38], [-0.12, 11.17, 26.39], [-0.14, 11.18, 24.07], [-2.31, 11.61, 24.06], [-2.27, 11.63, 21.36], [-0.15, 11.2, 21.95], [-3.24, 5.07, 33.09], [0.19, 13.35, 33.31], [0.19, 13.35, 30.92], [-3.24, 5.07, 30.93], [-3.24, 5.07, 28.66], [0.19, 13.35, 28.66], [0.19, 13.35, 26.38], [-3.25, 5.07, 26.4], [-3.26, 5.06, 24.09], [0.19, 13.35, 24.08], [0.23, 13.33, 21.35], [-3.28, 5.03, 21.97], [-0.74, 6.81, 33.09], [-2.93, 7.25, 33.31], [-2.93, 7.25, 30.92], [-0.75, 6.81, 30.93], [-0.75, 6.81, 28.66], [-2.93, 7.25, 28.66], [-2.93, 7.25, 26.36], [-0.75, 6.81, 26.41], [-0.74, 6.81, 24.12], [-2.94, 7.25, 24.01], [-2.88, 7.24, 21.56], [-0.71, 6.79, 22.01]], "largest_force_eV_per_A": 0.063}, "notes_on_the_results": {"warnings": ["The joined cell has rearranged, moving an atom of Si in Pt₃Si by 2.0 Å, and another search could end elsewhere."]}, "run_times": ["structure search with the learned potential PET-MAD and D3 (188 atoms): 363 s on 16 vCPUs (AMD EPYC).", "r²SCAN+rVV10 relaxation of a slab in our DFT code, 2 runs (80 to 188 atoms): 83 to 908 s each on 16 vCPUs (Intel Xeon).", "r²SCAN+rVV10 single point of a slab in our DFT code (188 atoms): 345 s on 60 vCPUs (AMD EPYC).", "r²SCAN+rVV10 single point of a slab in our DFT code, 2 runs (80 to 108 atoms): 135 to 177 s each on 16 vCPUs (Intel Xeon).", "r²SCAN+rVV10 relaxation of a slab in our DFT code (108 atoms): 1,086 s on 16 vCPUs (Intel Xeon)."]}